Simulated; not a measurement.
{"formula": "ZrNiAl2", "space_group": "R-3m", "property": "plasma frequency and Fermi velocity", "method": {"name": "r²SCAN", "program": "The DFT code and BoltzTraP2 26.3.1", "known_error": "In our tests on 28 metals, its plasma frequencies missed the measured ones by 13% in the median and were mostly too high, most of all in the magnets Fe and FeSn, at 1.7 and 2.6 times the measured."}, "notes": ["BoltzTraP2 interpolated the bands from 305 irreducible k-points. The sums over the Fermi surface are at 300 K, without spin–orbit coupling. The plasma frequency is Drude's, unscreened. All electrons are taken to have one mean free path λ, which isn't calculated. Correlations that make electrons heavier are left out.", "These are the figures of the magnetic order that is given, and can change much with that order."], "caution": "The crystal's structure or ground state is in some doubt; see the notes after the results.", "values": {"plasma_frequency_eV": 3.18, "rms_fermi_velocity_1e5_m_per_s": 3.63, "resistivity_times_mean_free_path_1e-16_ohm_m2": 19.6, "lowest_plasma_frequency_eV": 3.11, "highest_plasma_frequency_eV": 3.31, "resistivity_times_mean_free_path_along_best_axis_1e-16_ohm_m2": 18.0, "resistivity_times_mean_free_path_along_worst_axis_1e-16_ohm_m2": 20.6, "spin_polarisation_of_current_percent": 25}, "structure": {"cell": {"a": 5.21, "c": 23.804}, "sites": [["Zr", "3a", 0, 0, 0], ["Zr", "6c", 0, 0, 0.144], ["Ni", "3b", 0, 0, 0.5], ["Ni", "6c", 0, 0, 0.3348], ["Al", "18h", 0.1659, 0.8341, 0.2519]], "relaxed_in": "r²SCAN", "starting_structure": "a calculated one from the Alexandria database"}, "ground_state": {"method": "r²SCAN", "program": "dft", "energy_above_hull_meV_per_atom": 41, "magnetic_order": "ferromagnetic", "kind_of_order_is_decided_in_this_method": false}, "notes_on_the_results": {"notes": ["The plasma frequency is 3.11 eV in the ab plane and 3.31 along c, with a root mean square of 3.18.", "The resistivity times λ is 20.6 × 10⁻¹⁶ Ω m² in the ab plane and 18.0 along c, with a harmonic mean of 19.6.", "The mean plasma frequency is 2.52 eV for the majority spin and 1.94 eV for the minority spin, which add in squares. In these sums the two spins have 0.20 and 0.25 states per eV and atom, with root-mean-square velocities of 4.30 and 2.99 × 10⁵ m/s. With one relaxation time, the current's spin polarisation is 25%, in favour of the majority spin.", "The remaining notes are on the crystal's structure and ground state.", "Another structure of this formula, one from Alexandria in space group Cmcm, lies 35 meV per atom below the crystal.", "The magnetic order is undecided, since the lowest states are too close to rank with confidence. DFT often gives a metal weak moments that the real one lacks, so this one's may not be real."]}, "run_times": {"this_property": ["r²SCAN single point with band energies, 5 runs (12 atoms, 784 k-points, spin-polarised): from 21 s to 47 s (both of those: bands at 320 k-points) on 16 vCPUs, summing to 2.6 min.", "BoltzTraP2, band interpolation and Boltzmann transport, 3 runs (12 atoms, 11 bands): from 4 s (48 irreducible k-points) to 6 s (305 irreducible k-points) on 4 vCPUs (AMD EPYC), summing to 15 s.", "Together these used 43 vCPU-minutes."]}}